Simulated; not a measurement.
{"formula": "ScWO4", "space_group": "Cmmm", "property": "phonon spectrum", "method": {"name": "harmonic phonons by finite displacements in r²SCAN+U", "program": "The DFT code for the forces and phonopy 4.13 for the dynamical matrices, with our own scripts for the force constants, their interpolation and the sums", "known_error": "In our tests of r²SCAN on magnetic insulators, mostly with a U, the highest optical frequency at Γ, without any longitudinal shift, was typically 1% from the measured one and at worst 35% (17 crystals), and the entropy, which lacks the spins' part, up to 22% too low (4). Those tests had phonopy's usual interpolation, and not this one, which hasn't been tested against measurement. It's least sure for the softest sound waves, which it can make too stiff or too soft, and so for the displacements, above all in layers, chains or molecules."}, "notes": ["The force constants are from frozen waves at 10 distinct wavevectors, on a superlattice that is at least 11 Å across.", "Its magnetic state has less symmetry than its space group, as has any distortion that comes with it, which can split modes, and where it makes two kinds of one named point, the softer is listed.", "The LO–TO splitting is from Born charges and ε∞ found by perturbation theory with PBEsol+U, on the crystal as relaxed in PBEsol+U, with a U of 6.2 eV on W, so the longitudinal modes and the highest frequency are less sure than the rest.", "The sums over the modes are given whether or not the crystal survives to each temperature, and leave out anharmonicity, thermal expansion and the spins' part.", "An instability between the calculated wavevectors could be missed, as could a weak one to a uniform strain.", "The Debye temperature is that of a Debye spectrum with the same mean frequency, and can lie far from the usual one, which rests on the sound waves.", "Wavevectors q are in the reciprocal axes of the conventional cell.", "The values leave out spin–orbit coupling.", "The remaining notes are on the crystal's structure and ground state.", "The gap in r²SCAN+U may be too narrow, but a U on Mo or W can also open a gap in a crystal that is really a metal.", "The magnetic orders were compared without spin–orbit coupling, which is strong on W, and can change which is lowest.", "r²SCAN+U can choose the wrong magnetic order, or give one to a crystal that really has none.", "A U can give moments to a compound with one d electron that really has none, as it does the metal SrVO₃, and VO₂, whose ions really pair."], "caution": "The crystal's structure or ground state is in some doubt; see the notes after the results.", "values": {"has_imaginary_modes": false, "highest_frequency_cm-1": 857, "optical_frequencies_at_gamma_cm-1": [115, 136, 178, 253, 294, 316, 349, 398, 439, 483, 510, 510, 540, 617, 836], "frequencies_at_zone_boundary_cm-1": {"q = (1, 0, 0)": [54, 62, 74, 138, 219, 229, 232, 332, 350, 360, 419, 440, 459, 490, 526, 544, 723, 855], "q = (1/2, 1/2, 0)": [63, 131, 157, 162, 171, 259, 273, 303, 339, 356, 406, 418, 485, 535, 539, 596, 800, 826], "q = (1, 0, 1/2)": [101, 111, 166, 184, 258, 261, 261, 275, 283, 384, 444, 464, 479, 520, 524, 535, 672, 784], "q = (0, 0, 1/2)": [113, 158, 172, 237, 257, 277, 280, 284, 292, 376, 416, 451, 516, 526, 536, 603, 663, 766], "q = (1/2, 1/2, 1/2)": [113, 132, 155, 180, 187, 266, 285, 289, 327, 376, 413, 420, 496, 541, 606, 608, 611, 762]}, "dispersion_cm-1": {"(ζ, 0, 0)": {"ζ = 0": [0, 0, 0, 115, 136, 253, 294, 316, 346, 349, 398, 439, 483, 510, 540, 617, 830, 836], "ζ = 1/4*": [35, 49, 97, 136, 148, 256, 300, 315, 329, 353, 395, 428, 489, 512, 540, 612, 823, 842], "ζ = 1/2*": [60, 66, 147, 158, 177, 260, 281, 307, 326, 376, 389, 414, 490, 517, 541, 590, 785, 854], "ζ = 3/4*": [65, 71, 113, 148, 207, 242, 250, 318, 345, 375, 406, 421, 476, 523, 532, 543, 739, 857], "ζ = 1": [54, 62, 74, 138, 219, 229, 232, 332, 350, 360, 419, 440, 459, 490, 526, 544, 723, 855]}, "(0, ζ, 0)": {"ζ = 0": [0, 0, 0, 115, 136, 178, 275, 316, 349, 369, 398, 439, 483, 510, 540, 617, 714, 836], "ζ = 1/4*": [32, 39, 86, 115, 148, 196, 264, 330, 348, 367, 402, 439, 480, 510, 539, 607, 718, 842], "ζ = 1/2*": [50, 53, 124, 141, 175, 224, 234, 341, 353, 366, 410, 439, 473, 507, 535, 578, 723, 851], "ζ = 3/4*": [55, 59, 118, 135, 204, 226, 233, 333, 357, 364, 417, 440, 463, 497, 538, 542, 724, 855], "ζ = 1": [54, 62, 74, 138, 219, 229, 232, 332, 350, 360, 419, 440, 459, 490, 526, 544, 723, 855]}, "(0, 0, ζ)": {"ζ = 0": [0, 0, 0, 134, 136, 178, 253, 294, 349, 398, 439, 475, 510, 510, 540, 617, 691, 836], "ζ = 1/8*": [45, 58, 102, 151, 182, 185, 252, 289, 339, 390, 434, 480, 495, 516, 539, 616, 685, 831], "ζ = 1/4*": [83, 97, 187, 189, 199, 251, 272, 276, 316, 367, 432, 467, 490, 527, 530, 621, 665, 814], "ζ = 3/8*": [107, 128, 196, 235, 242, 252, 264, 293, 331, 348, 434, 442, 504, 524, 534, 625, 648, 785], "ζ = 1/2": [113, 158, 172, 237, 257, 277, 280, 284, 292, 376, 416, 451, 516, 526, 536, 603, 663, 766]}}, "density_of_states": {"bin_width_cm-1": 50, "percent_of_modes": [0, 4, 9, 9, 9, 11, 8, 6, 9, 7, 10, 4, 3, 2, 2, 3, 3, 0]}, "mean_frequency_cm-1": 376, "mean_frequency_by_element_cm-1": {"Sc": 272, "W": 178, "O": 451}, "debye_temperature_of_the_mean_frequency_K": 721, "widest_gap_cm-1": 0, "zero_point_energy_meV_per_atom": 69.9, "vibrational_free_energy_meV_per_atom": {"50 K": 70, "100 K": 69, "200 K": 61, "298 K": 46, "600 K": -35, "1000 K": -198}, "vibrational_entropy_J_per_K_mol_atoms": {"50 K": 0.9, "100 K": 3.9, "200 K": 11.3, "298 K": 17.9, "600 K": 32.7, "1000 K": 44.8}, "isochoric_heat_capacity_J_per_K_mol_atoms": {"50 K": 2.2, "100 K": 7.0, "200 K": 14.5, "298 K": 18.7, "600 K": 23.0, "1000 K": 24.2}, "isochoric_specific_heat_at_298_K_J_per_g_K": 0.383, "mean_on_site_force_constant_N_per_m": {"Sc": 229, "W": 502, "O": 224}, "rms_displacement_along_one_axis_at_298_K_Å": {"Sc": 0.067, "W": 0.055, "O": 0.075}, "rms_displacement_along_one_axis_at_0_K_Å": {"Sc": 0.041, "W": 0.027, "O": 0.054}, "rms_displacement_by_axis_at_298_K_Å": {"Sc": {"a": 0.074, "b": 0.066, "c": 0.06}, "W": {"a": 0.052, "b": 0.06, "c": 0.053}, "O": {"a": 0.076, "b": 0.081, "c": 0.068}}}, "structure": {"cell": {"a": 6.546, "b": 6.709, "c": 3.197}, "sites": [["Sc", "2a", 0, 0, 0], ["W", "2c", 0.5, 0, 0.5], ["O", "4h", 0.2096, 0, 0.5], ["O", "4i", 0, 0.3135, 0]], "relaxed_in": "r²SCAN+U (U = 3 eV on W)", "starting_structure": "a calculated one, made by putting other elements into a structure from the Materials Project or the Crystallography Open Database and relaxing it with the learned potential PET-OMat"}, "ground_state": {"method": "r²SCAN+U", "program": "dft", "energy_above_hull_meV_per_atom": 0, "magnetic_order": "antiferromagnetic"}, "notes_on_the_results": {"notes": ["For the interpolation, each force constant, apart from the dipoles' part, which is summed by Ewald's method, is shared among its pair's periodic images, with weights that fall as the seventh power of their distance, and the shares are then adjusted to meet Born and Huang's conditions of rotational invariance and zero stress. That leaves the modes at the superlattice's own wavevectors as they were calculated.", "The optical frequencies at Γ are without the shift of the longitudinal modes, which takes none above the highest.", "The zone's boundary is listed only where a wave doubles the cell. The softest mode there has 70% of its kinetic energy on W and 22% on Sc, and moves the atoms mostly along a. Sc moves furthest.", "The spectrum has no gap wider than 6 cm⁻¹.", "The forces are those of its calculated antiferromagnetic order at 0 K.", "The dispersion's lines are in the reciprocal axes of the conventional cell, and run from Γ up to the wave that doubles the primitive cell. A point with * is interpolated, which is least sure for the lowest branches, and can make a real mode imaginary, or an imaginary one real. At ζ = 0 the longitudinal modes have their shift for that direction. The moments make some equivalent directions unlike. Each line is only one of those, and its indices don't say which.", "The remaining notes are on the crystal's structure and ground state.", "A U works against bonds between atoms of Mo or W, and favours moments in their place. In this crystal, atoms of Mo or W have moments, and their polyhedra share edges or faces. Not all such neighbours really bond. But if these do, their moments, their couplings and the gap may be false, and a form with shorter bonds may be more stable. An oxide may also seem much more stable than it is: of 36 with such moments, the U lowered the energy above the hull in 28, and by over 100 meV per atom in 11."]}, "run_times": {"this_property": ["r²SCAN+U single point, 79 runs (spin-polarised): from 11 s (12 atoms, 216 k-points) to 2.0 min (48 atoms, 54 k-points) on 16 vCPUs, summing to 67 min.", "PBEsol+U single point, 5 runs (12 atoms, spin-polarised): from 7 s (32 k-points, light settings) to 22 s (270 k-points) on 4 vCPUs (AMD EPYC), summing to 58 s.", "PBEsol+U search for the lowest filling of the orbitals, 2 runs (12 atoms, 18 k-points, spin-polarised, light settings): 5 to 22 s each on 4 vCPUs (AMD EPYC).", "PBEsol+U relaxation (12 atoms, 72 k-points, spin-polarised, 7 steps): 10 s on 16 vCPUs (AMD EPYC).", "PBEsol+U single point with band energies, 3 runs (12 atoms, 270 k-points, spin-polarised): from 8 s (bands at 30 k-points) to 13 s (bands at 148 k-points) on 16 vCPUs (AMD EPYC), summing to 31 s.", "PBEsol+U DFPT permittivity and Born charges with their ground state (12 atoms, 96 k-points, 384-point k-mesh for the field's response in a reduced basis, 960-point k-mesh for the sum of the electric susceptibility, spin-polarised): 2.3 min on 16 vCPUs (AMD EPYC).", "phonopy, phonon spectrum and thermal properties from given force constants (6 atoms): 2 s on 4 vCPUs (AMD EPYC).", "phonopy, phonon spectrum and thermal properties from given force constants (6 atoms): 11 s on 1 vCPU (Intel Xeon).", "phonopy, phonon density of states from given force constants (6 atoms): 4 s on 1 vCPU (Intel Xeon).", "phonopy, phonon dispersion from given force constants (6 atoms): 1 s on 1 vCPU (Intel Xeon).", "Together these used 19 vCPU-hours."]}}